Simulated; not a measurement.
{"formula": "KIn2F8", "space_group": "C2/m", "property": "band gap", "method": {"name": "HSE06, without phonons or spin–orbit coupling", "program": "dft", "known_error": "We have no test on such magnets, and in our tests on 44 magnetic insulators of 3d metals HSE06 missed the measured gap by 0.7 eV on average."}, "notes": ["The least direct gap is taken within one spin.", "HSE06's band edges were sought on its k-mesh, at points where the ground state's bands lie at or near their edges, and where its own levels pointed to a narrower gap. So a place that symmetry doesn't fix is usually taken from those bands, and is only rough.", "HSE06 with spin–orbit coupling isn't set up here for magnets.", "Spin–orbit coupling, which is left out, may change this gap.", "Coordinates of k are in the reciprocal axes of the conventional cell.", "The remaining notes are on the crystal's structure and ground state.", "r²SCAN can choose the wrong magnetic order, or give one to a crystal that really has none."], "caution": "The crystal's structure or ground state is in some doubt; see the notes after the results.", "values": {"band_gap_eV": 3.25, "gap_type": "indirect, but nearly direct", "valence_top_at": "near k = (0.24, 1, −0.25)", "conduction_bottom_at": "zone-boundary point k = (0, 1, 0.5)", "least_direct_gap_eV": 3.27, "least_direct_gap_at": "zone-boundary point k = (0, 1, 0.5)", "band_gap_with_spin_orbit_eV": null, "sizes_of_the_largest_moments_within_atomic_spheres_μB": {"F": 0.48}}, "structure": {"cell": {"a": 6.578, "b": 10.677, "c": 4.088, "beta": 94.48}, "sites": [["K", "2a", 0, 0, 0], ["In", "4h", 0, 0.3068, 0.5], ["F", "4g", 0, 0.2611, 0], ["F", "4i", 0.4414, 0, 0.2098], ["F", "8j", 0.198, 0.1378, 0.5303]], "relaxed_in": "r²SCAN", "starting_structure": "a calculated one from the Alexandria database"}, "ground_state": {"method": "r²SCAN", "program": "dft", "energy_above_hull_meV_per_atom": 24, "band_gap_eV": 1.57, "magnetic_order": "ferromagnetic", "kind_of_order_is_decided_in_this_method": false}, "notes_on_the_results": {"notes": ["Both edges belong to the minority spin.", "The remaining notes are on the crystal's structure and ground state.", "The magnetic order is undecided, since the lowest states are too close to rank with confidence."]}, "run_times": {"this_property": ["HSE06 single point with band energies (11 atoms, 48 k-points, bands at 1 k-point, spin-polarised): 25 s on 16 vCPUs (Intel Xeon)."]}}